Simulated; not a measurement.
{"formula": "Al2SiTe", "space_group": "I-42d", "property": "Seebeck coefficient against doping and temperature", "of": {"carriers": "holes"}, "method": {"name": "Boltzmann equation at a constant relaxation time, on r²SCAN's bands with spin–orbit coupling and without rVV10", "program": "The DFT code and BoltzTraP2 26.3.1", "known_error": "In our only tests with gaps over 1 eV in r²SCAN, on three oxides and TiCoSb, whose gaps reach 2.2 eV, it fell short of all 14 measured coefficients, typically by a third."}, "notes": ["BoltzTraP2 interpolated the bands from 216 k-points that symmetry leaves distinct, and misses further points near the edges by about 1 meV.", "Each mass is that of one parabolic band with as many holes and the same conductivity or Seebeck coefficient.", "The values without an axis are for grains of all orientations side by side.", "While one sign of carrier conducts, the coefficient depends on how the relaxation time changes with energy, and not on its length. The second set of values has scattering in proportion to the density of states, which in doped crystals missed measurements by more, nearly always falling short, and sometimes had the wrong sign.", "Doping only moves the Fermi level in the static crystal's bands, which is crude at 10²¹ per cm³. Phonon drag and polarons are left out, and whether the crystal can be so doped or so heated isn't calculated.", "The remaining notes are on the crystal's structure and ground state.", "The gap in r²SCAN+rVV10 is typically 20 to 30% too narrow, by our tests.", "With spin–orbit coupling a gap in r²SCAN+rVV10 is usually too narrow, so it needn't be nearer the real one than the gap without."], "caution": "Some of these results are doubtful; see the notes after them.", "structure": {"cell": {"a": 5.941, "c": 11.883}, "sites": [["Al", "8d", 0.2047, 0.25, 0.125], ["Si", "4a", 0, 0, 0], ["Te", "4b", 0, 0, 0.5]], "relaxed_in": "r²SCAN+rVV10", "starting_structure": "a calculated one from the Alexandria database"}, "values": {"net_doping_per_cm3": [1e+18, 1e+19, 1e+20, 1e+21], "seebeck_coefficient_microvolt_per_K": {"300 K": [444, 266, 136, 50], "600 K": [602, 407, 229, 95], "900 K": [667, 481, 291, 129]}, "seebeck_coefficient_with_scattering_by_density_of_states_microvolt_per_K": {"300 K": [308, 137, 58, 23], "600 K": [462, 271, 123, 46], "900 K": [544, 359, 184, 67]}, "seebeck_coefficient_by_axis_microvolt_per_K": {"a": {"300 K": [440, 264, 137, 49], "600 K": [601, 406, 229, 92], "900 K": [664, 479, 289, 126]}, "c": {"300 K": [454, 272, 135, 52], "600 K": [605, 409, 231, 100], "900 K": [676, 486, 296, 138]}}, "conductivity_over_relaxation_time_1e18_per_ohm_m_s": {"300 K": [0.056, 0.53, 4.9, 44], "600 K": [0.049, 0.49, 4.7, 43], "900 K": [0.046, 0.46, 4.5, 41]}, "conductivity_over_relaxation_time_by_axis_1e18_per_ohm_m_s": {"a": {"300 K": [0.061, 0.58, 5.3, 47], "600 K": [0.053, 0.52, 5.1, 46], "900 K": [0.05, 0.49, 4.8, 43]}, "c": {"300 K": [0.045, 0.44, 4.2, 38], "600 K": [0.041, 0.41, 4.0, 37], "900 K": [0.039, 0.39, 3.9, 36]}}, "undoped_seebeck_coefficient_microvolt_per_K": {"600 K": -136, "900 K": -81}, "undoped_seebeck_coefficient_with_scattering_by_density_of_states_microvolt_per_K": {"600 K": 31, "900 K": -102}, "undoped_seebeck_coefficient_by_axis_microvolt_per_K": {"a": {"600 K": -204, "900 K": -138}, "c": {"600 K": 90, "900 K": 112}}, "undoped_conductivity_over_relaxation_time_1e18_per_ohm_m_s": {"600 K": 8e-05, "900 K": 0.0072}, "undoped_conductivity_over_relaxation_time_by_axis_1e18_per_ohm_m_s": {"a": {"600 K": 9.2e-05, "900 K": 0.0084}, "c": {"600 K": 5.5e-05, "900 K": 0.005}}, "undoped_carriers_of_each_sign_per_cm3": {"600 K": 730000000000000.0, "900 K": 7e+16}, "fermi_level_below_the_valence_band_top_eV": {"300 K": [-0.05, 0.01, 0.11, 0.3], "600 K": [-0.19, -0.07, 0.07, 0.29], "900 K": [-0.36, -0.18, 0.01, 0.26]}, "conductivity_mass_in_electron_masses": {"300 K": [0.51, 0.53, 0.57, 0.64], "600 K": [0.58, 0.58, 0.6, 0.66], "900 K": [0.62, 0.62, 0.63, 0.69]}, "seebeck_mass_in_electron_masses": {"300 K": [0.68, 0.77, 1.1, 1.7], "600 K": [1.2, 1.2, 1.3, 1.7], "900 K": [1.4, 1.4, 1.5, 1.7]}, "highest_power_factor_over_relaxation_time_1e10_W_per_m_K2_s": {"300 K": 12, "600 K": 39, "900 K": 69}, "doping_at_that_power_factor_per_cm3": {"300 K": 6e+20, "600 K": 8e+20, "900 K": 9e+20}, "seebeck_coefficient_at_that_power_factor_microvolt_per_K": {"300 K": 66, "600 K": 106, "900 K": 134}, "with_a_coefficient_of_at_least_100_microvolt_per_K": {"highest_power_factor_over_relaxation_time_1e10_W_per_m_K2_s": {"300 K": 11}, "doping_at_that_power_factor_per_cm3": {"300 K": 2e+20}, "seebeck_coefficient_at_that_power_factor_microvolt_per_K": {"300 K": 101}}, "gap_of_these_bands_eV": 1.16}, "ground_state": {"method": "r²SCAN+rVV10", "program": "dft", "energy_above_hull_meV_per_atom": 41, "magnetic_order": "none"}, "notes_on_the_results": {"notes": ["The undoped crystal's own electrons and holes change the coefficient by 10 μV/K or more up to 10¹⁸ per cm³ at 900 K, and the second set's often at heavier doping and lower temperature too. Those values hang on the gap, and on giving electrons and holes the same relaxation time. r²SCAN usually makes a gap too narrow. HSE06 gives these bands a gap of 1.45 eV.", "The bands have a gap of 1.16 eV, against a gap of 1.27 eV without spin–orbit coupling.", "Within 0.3 eV of their top, the valence bands have maxima at Γ (one valley) and at Γ (one valley, 0.08 eV lower).", "The undoped values hang on the gap, and the coefficient above all on the assumption that electrons and holes have the same relaxation time. At 600 K the two sets disagree even in its sign, so the bands alone don't settle it. At 600 and 900 K they hold only for a perfect crystal, since a real one's defects can outnumber so few carriers. At 600 K the coefficient can be tens of μV/K off, since the sums count no state over 18 kT from the Fermi level. At 300 K the gap is too wide for the sums to give them.", "The highest power factor is sought among the dopings of 10¹⁷ to 10²¹ per cm³ that give the coefficient the carriers' own sign, and leave the Fermi level within 0.5 eV of the gap. At 300 K its coefficient is under 100 μV/K in size, so the carriers' own conduction of heat would leave a poor thermoelectric."]}, "run_times": {"this_property": ["r²SCAN single point, 2 runs (8 atoms): 4 s (75 k-points) and 9 s (200 k-points) on 4 vCPUs.", "r²SCAN single point with band energies, 3 runs (8 atoms, 75 k-points): from 5 s (bands at 6 k-points) to 8 s (bands at 22 k-points) on 4 vCPUs, summing to 20 s.", "r²SCAN+SOC single point with band energies, 3 runs (8 atoms, 75 k-points): from 8 s (bands at 27 k-points) to 25 s (bands at 122 k-points) on 16 vCPUs (AMD EPYC), summing to 57 s.", "r²SCAN+SOC single point with band energies (8 atoms, 75 k-points, bands at 3 k-points): 12 s on 4 vCPUs (AMD EPYC).", "BoltzTraP2, band interpolation and Boltzmann transport (8 atoms, 20 bands, 216 irreducible k-points): 14 s on 4 vCPUs (AMD EPYC).", "BoltzTraP2, band interpolation and search for valleys (8 atoms, 20 bands, 216 irreducible k-points): 10 s on 4 vCPUs (AMD EPYC).", "Together these used 20 vCPU-minutes."]}}